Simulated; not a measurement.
{"formula": "Ag3F4", "space_group": "P6_3/m", "property": "a calculation that gave no result", "of": {"calculation": "the phonons' Boltzmann equation", "settings": {"functional": "r2SCAN", "temperature": 300, "grain": 100}}, "method": {"name": "the phonons' Boltzmann equation, for the crystal as relaxed in r²SCAN", "program": "dft"}, "notes": ["The remaining notes are on the crystal's structure and ground state.", "Without a U, r²SCAN can turn an insulating oxide or halide with moments into a metal.", "r²SCAN can give a metal moments that are too large, or that the real one lacks, and can choose the wrong order."], "caution": "The crystal's structure or ground state is in some doubt; see the notes after the results.", "structure": {"cell": {"a": 7.331, "c": 4.608}, "sites": [["Ag", "6h", 0.0334, 0.3642, 0.25], ["F", "2c", "1/3", "2/3", 0.25], ["F", "6h", 0.3361, 0.2719, 0.25]], "relaxed_in": "r²SCAN", "starting_structure": "a calculated one from the Open Quantum Materials Database"}, "ground_state": {"method": "r²SCAN", "program": "dft", "energy_above_hull_meV_per_atom": 27, "magnetic_order": "ferromagnetic", "kind_of_order_is_decided_in_this_method": false}, "notes_on_the_results": {"notes": ["The conductivity isn't settled, since in 2 of the first 2 pairs of displaced supercells the electrons settled with other magnetic moments than the crystal's at rest. The supercells have other k-points and another smearing than the ground state, which can change a metal's moments too.", "The remaining notes are on the crystal's structure and ground state.", "The crystal lies 27 meV per atom above another structure of this formula, one built by analogy with a form of ErAg₅F₈, in space group I-42d.", "The magnetic order is undecided, since the lowest states are too close to rank with confidence."]}, "run_times": {"this_calculation": ["Drawing of randomly displaced supercells: 1 s on 4 vCPUs (AMD EPYC).", "r²SCAN single point, 4 runs (spin-polarised): from 41 s (42 atoms, 3×3×3 k-mesh) to 2.0 min (70 atoms, 32 k-points) on 16 vCPUs (AMD EPYC), summing to 5.3 min.", "Together these used 85 vCPU-minutes."]}}